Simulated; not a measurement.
{"formula": "GdBi3O4Cl4", "space_group": "Pmm2", "property": "effective masses", "method": {"name": "r²SCAN+rVV10 without spin–orbit coupling or phonons, as the bare bands' conductivity masses, averaged over each edge's carriers at 300 K", "program": "The DFT code and BoltzTraP2 26.3.1", "known_error": "We have no test on magnets, whose masses depend strongly on the functional."}, "notes": ["A carrier's mass is the harmonic mean over directions.", "The distance to the next band is the least at one k-point, among the states within 0.1 eV of the edge.", "Spin–orbit coupling on its heavy atoms can change the masses markedly.", "The moments are held in their order, which a real crystal may have lost at 300 K. Another order, even of nearly the same energy, can halve or double a heavy mass.", "The remaining notes are on the crystal's structure and ground state.", "Without spin–orbit coupling, a wide gap in r²SCAN+rVV10 of an oxide of Bi is typically within about 10% of the measured edge of absorption.", "With spin–orbit coupling a gap in r²SCAN+rVV10 is usually too narrow, so it needn't be nearer the real one than the gap without.", "r²SCAN+rVV10 can choose the wrong magnetic order, or give one to a crystal that really has none."], "caution": "The crystal's structure or ground state is in some doubt; see the notes after the results.", "values": {"electron_mass_mₑ": 0.35, "electron_masses_by_direction_mₑ": {"along a": 0.32, "along b": 0.32, "along c": 0.44}, "electron_density_of_states_mass_mₑ": 0.35, "effective_density_of_conduction_states_at_300_K_per_cm3": 5.2e+18, "distance_to_the_next_conduction_band_of_its_spin_eV": 0.87, "hole_mass_mₑ": 1.6, "hole_masses_by_direction_mₑ": {"along a": 0.91, "along b": 1.3, "along c": 48}, "hole_density_of_states_mass_mₑ": 4.4, "effective_density_of_valence_states_at_300_K_per_cm3": 2.3e+20, "distance_to_the_next_valence_band_of_its_spin_eV": 0.0}, "structure": {"cell": {"a": 3.874, "b": 7.789, "c": 7.279}, "sites": [["Gd", "1a", 0, 0, 0], ["Bi", "1b", 0, 0.5, 0.0117], ["Bi", "2h", 0.5, 0.2466, 0.3459], ["O", "1c", 0.5, 0, 0.1792], ["O", "1d", 0.5, 0.5, 0.175], ["O", "2g", 0, 0.2533, 0.1755], ["Cl", "1a", 0, 0, 0.5387], ["Cl", "1b", 0, 0.5, 0.5359], ["Cl", "2h", 0.5, 0.2296, 0.8302]], "relaxed_in": "r²SCAN+rVV10", "starting_structure": "a calculated one, made by putting other elements into a structure from the Materials Project or the Crystallography Open Database and relaxing it with the learned potential PET-OMat"}, "ground_state": {"method": "r²SCAN+rVV10", "program": "dft", "energy_above_hull_meV_per_atom": 0, "magnetic_order": "antiferromagnetic"}, "notes_on_the_results": {"notes": ["The magnetic cell is twice as large as the crystal's primitive cell. That folds the bands, so the next band can be the same one, brought from another wavevector.", "The remaining notes are on the crystal's structure and ground state.", "The crystal's strongest bonds, judged by their lengths, formed layers before its relaxation, and now form a three-dimensional network."]}, "run_times": {"this_property": ["r²SCAN+rVV10 single point with band energies, 6 runs (24 atoms, 96 k-points, spin-polarised): from 53 s (bands at 35 k-points) to 3.9 min (bands at 320 k-points) on 16 vCPUs (Intel Xeon), summing to 17 min.", "BoltzTraP2, band interpolation and Boltzmann transport (24 atoms, 10 bands, 697 irreducible k-points): 15 s on 4 vCPUs (AMD EPYC).", "Together these used 4.5 vCPU-hours."]}}